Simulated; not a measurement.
{"formula": "Sr2PbPuO6", "space_group": "P2_1/c", "property": "relaxed structure and formation energy", "method": {"name": "r²SCAN+U (U = 1 eV on Pu)", "program": "dft", "known_error": "On 18 oxides and halides of Np and Pu in our tests, each left out of the fit of its elements' energies, it missed measured formation enthalpies by 0.04 eV per atom on average, but, partly against estimated enthalpies, it put some halides 0.05 to 0.27 too low."}, "notes": ["A learned potential took the relaxation's first steps, and DFT finished it. No distortion of lower symmetry was looked for, except any that an order of spins or orbitals brings, so the crystal may be unstable against one.", "The values with spin–orbit coupling rest on a further run, with no atom moved and the spins started along c. All the others leave it out. Without spin–orbit coupling, the formation energy of a compound of Pb or Bi is probably too low.", "The hull is built from a list of measured and predicted phases of these elements, in the same method. Most of those were relaxed by a learned potential and then loosely by DFT, which in a few left the potential's cell as it was.", "The energies of the metals with a U, and of O₂, F₂ and Cl₂, each have a shift that is fitted to measured formation enthalpies.", "The density takes Pu's mass number as 244.", "A label such as O1 counts that element's sites, in the structure's order.", "The formation energy is relative to fcc Sr (ferromagnetic in r²SCAN, unlike the real metal; the moments lower that metal by about 8 meV per Sr atom), fcc Pb, Pu's fitted energy and O₂'s fitted energy.", "Our list of phases has no other structure of this formula, so none was compared.", "The moments on plutonium are the spins alone, without the orbital moment, which opposes the spin and is usually as large or larger. The real moments on plutonium, and their order, may be quite different, or they may vanish.", "Plutonium has no stable isotope, so this crystal is radioactive.", "Its gap is called direct or indirect in the zone of the magnetic cell, which is twice as large as the crystal's primitive cell and folds its bands.", "The formation energy isn't corrected for spin–orbit coupling.", "In our tests on NpO₂ and PuO₂, the gap in r²SCAN+U was 0.9 to 1.4 eV too narrow (against the measured gaps in McCleskey et al., J. Appl. Phys. 113, 013515, 2013).", "With spin–orbit coupling a gap in r²SCAN+U is usually too narrow, so it needn't be nearer the real one than the gap without.", "r²SCAN+U can choose the wrong magnetic order, or give one to a crystal that really has none."], "caution": "Some of these results are doubtful; see the notes after them.", "structure": {"cell": {"a": 5.99, "b": 6.247, "c": 10.429, "beta": 124.73}, "sites": [["Sr", "4e", 0.2306, 0.0534, 0.7448], ["Pb", "2a", 0, 0, 0], ["Pu", "2d", 0.5, 0, 0.5], ["O", "4e", 0.1702, 0.1739, 0.4526], ["O", "4e", 0.2514, 0.7263, 0.4256], ["O", "4e", 0.3919, 0.06, 0.2745]], "relaxed_in": "r²SCAN+U (U = 1 eV on Pu)", "before_relaxation": {"source": "a calculated one from the Alexandria database", "space_group": "P2_1/c", "cell": {"a": 6.034, "b": 6.293, "c": 10.54, "beta": 124.61}, "sites": [["Sr", "4e", 0.2292, 0.0527, 0.7446], ["Pb", "2a", 0, 0, 0], ["Pu", "2d", 0.5, 0, 0.5], ["O", "4e", 0.1705, 0.1754, 0.4495], ["O", "4e", 0.2526, 0.7281, 0.4243], ["O", "4e", 0.3953, 0.0603, 0.2768]]}}, "values": {"formation_energy_eV_per_atom": -2.665, "energy_above_hull_meV_per_atom": 79, "band_gap_eV": 1.14, "gap_is_direct": true, "least_direct_gap_eV": 1.14, "density_g_per_cm3": 7.48, "volume_Å3_per_atom": 16.04, "magnetic_order": "antiferromagnetic", "kind_of_order_is_decided_in_this_method": true, "net_moment_μB_per_formula_unit": 0.0, "band_gap_with_spin_orbit_eV": 0.91, "dimensions_of_bonding": 3, "is_polar": false, "nearest_neighbours_Å": {"Pu–O": 2.05, "Pb–O": 2.45, "Sr–O": 2.48}, "neighbours": {"Sr": "8 O at 2.48 to 3.23 Å [1 more O at 3.69 Å]", "Pb": "6 O (2 at 2.45 and 4 at 2.49 Å) [PbO₆ octahedron, angles 83 to 97°]", "Pu": "6 O (2 at 2.05, 2 at 2.09 and 2 at 2.10 Å) [PuO₆ octahedron]", "O1": "1 Pu at 2.05 Å, 1 Pb at 2.45 Å and 3 Sr (1 at 2.53, 1 at 2.94 and 1 at 2.95 Å)", "O2": "1 Pu at 2.10 Å, 1 Pb at 2.49 Å and 3 Sr (1 at 2.52, 1 at 2.75 and 1 at 3.23 Å)", "O3": "1 Pu at 2.09 Å, 2 Sr at 2.48 and 2.55 Å and 1 Pb at 2.49 Å"}, "shortest_distances_of_other_pairs_Å": {"Sr–Pb": 3.49, "Sr–Pu": 3.55}, "lowest_mixture_of_other_formulas": [{"formula": "Sr2Pu2O7", "space_group": "P-1", "share_of_atoms": 0.55, "formation_energy_eV_per_atom": -3.25, "structure_is_by_analogy": true}, {"formula": "Sr2PbO4", "space_group": "Pbam", "share_of_atoms": 0.35, "formation_energy_eV_per_atom": -2.357, "structure_is_from": "the Materials Project"}, {"formula": "PbO", "space_group": "P4/nmm", "share_of_atoms": 0.1, "formation_energy_eV_per_atom": -1.322, "structure_is_from": "the Materials Project"}], "energy_above_that_mixture_meV_per_atom": 79}, "notes_on_the_results": {"notes": ["Through its 8 O, Sr shares faces with 1 Pb and 1 Pu, edges with 4 Sr, 2 Pb and 2 Pu, and corners with 6 Sr, 1 Pb and 1 Pu. Through its 6 O, Pb shares faces with 2 Sr, edges with 4 Sr, and corners with 2 Sr and 6 Pu. Through its 6 O, Pu shares faces with 2 Sr, edges with 4 Sr, and corners with 2 Sr and 6 Pb.", "Occupations of the f shells' natural orbitals, out of 1 for each spin, with U = 1 eV on Pu: Pu, majority 0.99, 0.98, 0.55, 0.48, 0.34, 0.20, 0.18 and minority 0.26, 0.25, 0.24, 0.13 × 2, 0.08, 0.00. These 5f orbitals are found without spin–orbit coupling, which would mix them, so the real states are combinations of them.", "The electrons with a U may settle in several states, and this is the lowest that a search found in this cell.", "Spin–orbit coupling changes the gap by at most a third, and on average narrows the direct gaps by under a third of the least one, so the bands are taken not to be inverted by it. Its band edges weren't searched for again with spin–orbit coupling, so its gap with that may be too wide."]}, "run_times": {"relaxation_and_ground_state": ["The learned potential PET-OMat, first guess at the structure, which DFT may not use (20 atoms): 8 s on 4 vCPUs (AMD EPYC).", "r²SCAN+U single point, 6 runs (20 atoms): from 14 s (24 k-points, light settings) to 2.4 min (36 k-points, spin-polarised) on 4 vCPUs (Intel Xeon), summing to 6.2 min.", "r²SCAN+U single point, 12 runs (spin-polarised): from 23 s (40 atoms, 12 k-points, light settings) to 1.7 min (40 atoms, 60 k-points) on 16 vCPUs, summing to 11 min.", "r²SCAN+U search for the lowest filling of the orbitals (20 atoms, 8 k-points, spin-polarised, light settings): 36 s on 4 vCPUs (Intel Xeon).", "r²SCAN+U search for the lowest filling of the orbitals (40 atoms, 9 k-points, spin-polarised, light settings): 22 s on 16 vCPUs (Intel Xeon).", "r²SCAN+U relaxation, 3 runs (spin-polarised): from 65 s (20 atoms, 60 k-points, 2 steps) to 2.9 min (40 atoms, 18 k-points, 5 steps) on 16 vCPUs (Intel Xeon), summing to 6.1 min.", "r²SCAN+U single point with band energies, 3 runs (40 atoms, spin-polarised): from 49 s (12 k-points, bands at 13 k-points) to 3.3 min (60 k-points, bands at 55 k-points) on 16 vCPUs (Intel Xeon), summing to 5.8 min.", "r²SCAN+U+SOC single point with band energies (40 atoms, 12 k-points, bands at 13 k-points): 15 min on 16 vCPUs (Intel Xeon).", "Together these used 11 vCPU-hours."]}}